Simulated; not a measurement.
{"material": "amorphous Si₆₇Al₂₆P₇ oxide", "family": "silicate glasses and oxynitrides", "design": {"base": "Si", "second": "P", "second_percent": 7, "third": "Al", "third_percent": 26, "fourth": null, "fourth_percent": 0, "nitrogen": 0}, "nominal_atomic_percent": {"Al": 8.95, "O": 65.58, "P": 2.41, "Si": 23.06}, "method": "One cell of this glass, which learned potentials quenched from the melt and DFT then relaxed. One cell's values scatter about the glass's. Springs kept the hot anions from pairing. So fast a quench leaves more disorder than a real glass has, and the composition may really crystallise or unmix. VASP then calculated the cells in r²SCAN+rVV10 at one k-point, without spin. A cell counts as relaxed if no force is over 0.15 eV/Å. A learned potential proposes how the ions follow a strain or a field, and directions in which it slides are pinned. That can leave one cell's modulus a fifth too high. The moduli are Voigt's averages, an upper bound. Neighbours are counted within 1.32 times the cation's usual distance to its three nearest anions, and their means are over the cations. The mean bond length averages each kind of bond's median. The formation energy is from the elements' crystals and molecules, whose runs had their own cutoff and k-meshes, with no correction. The electrons' responses are plain r²SCAN's. The spectrum is of independent electrons on a finer mesh, with the empty bands raised by HSE06's shift. Tauc's line is fitted where α is 30,000 to 200,000 per cm, and no gap is given where it ends well below the cells' lowest transitions. The index is at 633 nm, from ε∞ in a finite field, with that spectrum's dispersion.", "check_against_measurements": {"summary": "Against measurements on dense films and bulk glasses of oxides and oxynitrides, this method's mean error, and its root-mean-square error in a change, were: density 1% low and 5% (45 cases); Young's modulus 18% low and 21% (29 cases); index 1% high and 3% (34 cases); dielectric constant κ 3% low and 37% (76 cases); Tauc gap 13% low and 23% (31 cases, and 1 with no value). Over amorphous materials of all sorts, they were 1% high and 2% for 50 bond lengths, and 1% high and 13% for 53 coordination numbers. No formation energy or thermal conductivity was compared.", "properties": {"density": {"bar": "met", "least_change_taken_as_resolved": "12%"}, "Young's modulus": {"bar": "missed, with an error in a change of 21% (23% among films), against a bar of 11% and 64% for predicting no change", "least_change_taken_as_resolved": "26%"}, "refractive index": {"bar": "missed, with an error in a change of 4.1% among films, against a bar of 3.5% and 19% for predicting no change", "least_change_taken_as_resolved": "7%"}, "dielectric constant κ": {"bar": "missed, with an error in a change of 37% (45% among films), against a bar of 15% and 90% for predicting no change", "least_change_taken_as_resolved": "57%"}, "Tauc gap": {"bar": "missed, with an error in a change of 23%, against a bar of 9% and 39% for predicting no change", "least_change_taken_as_resolved": "26%"}, "mean bond length": {"bar": "missed, with an error in a change of 2.7% among films, against a bar of 2% and 22% for predicting no change", "least_change_taken_as_resolved": "4%"}, "mean coordination number": {"bar": "missed, with an error in a change of 13% (15% among films), against a bar of 10% and 69% for predicting no change", "least_change_taken_as_resolved": "17%"}}}, "atoms_in_the_cell": {"Al": 9, "O": 67, "P": 3, "Si": 23}, "density_g_per_cm3": 2.206, "youngs_modulus_gpa": 54.168, "mean_coordination": 3.971, "mean_bond_length_angstrom": 1.638, "formation_energy_ev_per_atom": -2.906, "static_dielectric_constant": 4.141, "refractive_index": 1.469, "tauc_gap_ev": 6.673, "bulk_modulus_gpa": 32.938, "shear_modulus_gpa": 22.093, "electronic_dielectric_constant": 2.135, "hse06_gap_between_levels_at_gamma_ev": 5.724, "failures": [], "structure_from_the_learned_potential": {"cubic_cell_side_angstrom": 11.556, "positions_angstrom": {"Al": [[7.209, 5.144, 8.284], [5.209, 7.289, 9.48], [1.232, 8.971, 3.76], [10.452, 0.251, 10.303], [4.193, 8.042, 2.109], [1.039, 11.227, 5.201], [2.762, 7.115, 5.464], [9.299, 7.258, 8.953], [6.135, 3.036, 3.227]], "O": [[7.157, 10.897, 3.683], [4.856, 11.056, 5.102], [6.951, 5.671, 6.649], [5.217, 10.977, 11.106], [2.031, 1.713, 8.619], [7.854, 2.788, 3.279], [6.583, 6.252, 0.687], [9.006, 5.371, 8.53], [8.501, 4.876, 4.693], [2.588, 7.681, 1.009], [6.55, 8.331, 5.836], [4.981, 8.691, 0.712], [2.112, 7.545, 3.944], [1.671, 10.795, 9.406], [10.295, 2.934, 4.158], [11.115, 4.071, 0.273], [8.02, 7.947, 8.024], [1.449, 6.97, 6.575], [11.54, 9.732, 4.903], [0.537, 0.942, 4.169], [4.318, 2.673, 9.649], [10.493, 1.111, 6.098], [8.698, 7.314, 10.597], [9.05, 9.536, 6.268], [5.903, 8.78, 10.005], [6.009, 1.058, 8.39], [2.326, 10.312, 4.401], [0.27, 0.222, 11.315], [2.274, 10.083, 0.389], [10.838, 7.444, 8.171], [3.851, 8.755, 5.867], [9.544, 4.665, 2.293], [11.028, 5.214, 6.823], [6.584, 6.018, 9.719], [8.601, 4.892, 11.297], [8.889, 2.656, 0.826], [1.46, 11.399, 6.823], [6.862, 0.898, 5.822], [9.037, 10.484, 1.705], [1.871, 3.351, 10.602], [1.465, 5.786, 11.144], [9.984, 2.999, 7.815], [3.622, 7.04, 10.107], [5.51, 1.461, 3.527], [8.554, 0.744, 7.796], [7.232, 9.56, 0.337], [9.351, 1.567, 10.173], [5.893, 4.051, 4.681], [9.56, 0.349, 3.805], [5.086, 7.399, 7.815], [7.676, 0.444, 0.339], [3.97, 5.415, 0.504], [0.791, 9.111, 2.103], [6.465, 3.608, 8.299], [5.685, 4.03, 1.899], [9.351, 10.481, 10.791], [6.885, 10.335, 7.46], [4.88, 6.554, 2.6], [11.448, 4.586, 9.332], [10.58, 7.459, 5.516], [4.374, 6.425, 5.52], [11.107, 0.578, 8.564], [9.273, 9.198, 3.793], [4.338, 9.279, 3.251], [0.492, 8.408, 11.217], [6.809, 2.456, 10.575], [2.802, 0.969, 11.04]], "P": [[1.398, 8.809, 0.727], [8.331, 10.614, 0.354], [5.671, 9.603, 11.269]], "Si": [[5.124, 7.639, 6.272], [2.816, 2.201, 9.986], [10.079, 8.946, 5.173], [10.592, 1.391, 4.486], [7.034, 0.377, 7.351], [5.311, 5.507, 1.462], [7.65, 6.185, 11.045], [1.266, 0.328, 8.293], [11.428, 6.812, 6.803], [9.973, 1.417, 7.577], [7.033, 4.871, 5.322], [5.879, 2.446, 9.229], [10.386, 4.528, 8.129], [7.618, 9.001, 6.914], [9.044, 3.782, 3.563], [8.154, 1.861, 11.197], [8.7, 10.646, 3.311], [2.92, 6.419, 11.372], [6.104, 0.343, 4.476], [9.575, 4.118, 0.769], [1.765, 11.293, 10.972], [0.69, 4.438, 10.729], [3.905, 9.869, 4.64]]}}, "structure_relaxed_by_dft": {"cubic_cell_side_angstrom": 11.562, "positions_angstrom": {"Al": [[7.21, 5.163, 8.291], [5.218, 7.304, 9.484], [1.234, 8.964, 3.767], [10.455, 0.251, 10.312], [4.206, 8.049, 2.105], [1.038, 11.218, 5.2], [2.762, 7.099, 5.467], [9.299, 7.27, 8.953], [6.14, 3.033, 3.221]], "O": [[7.155, 10.886, 3.676], [4.862, 11.058, 5.098], [6.963, 5.67, 6.647], [5.233, 10.98, 11.115], [2.03, 1.695, 8.615], [7.856, 2.778, 3.284], [6.598, 6.271, 0.688], [9.001, 5.391, 8.539], [8.518, 4.852, 4.708], [2.607, 7.692, 1.01], [6.56, 8.325, 5.824], [4.997, 8.705, 0.719], [2.113, 7.538, 3.949], [1.645, 10.788, 9.42], [10.308, 2.922, 4.134], [11.119, 4.072, 0.284], [8.024, 7.957, 8.024], [1.447, 6.976, 6.578], [11.539, 9.728, 4.893], [0.537, 0.925, 4.171], [4.311, 2.681, 9.639], [10.496, 1.137, 6.107], [8.706, 7.336, 10.599], [9.051, 9.547, 6.259], [5.92, 8.782, 10.029], [6.01, 1.07, 8.376], [2.323, 10.299, 4.412], [0.259, 0.221, 11.338], [2.268, 10.077, 0.38], [10.836, 7.462, 8.174], [3.86, 8.755, 5.857], [9.531, 4.672, 2.291], [11.025, 5.221, 6.837], [6.59, 6.04, 9.723], [8.612, 4.909, 11.293], [8.871, 2.669, 0.825], [1.437, 11.381, 6.827], [6.877, 0.893, 5.81], [9.041, 10.504, 1.704], [1.856, 3.345, 10.588], [1.479, 5.778, 11.171], [9.973, 3.01, 7.842], [3.634, 7.049, 10.118], [5.518, 1.457, 3.516], [8.556, 0.74, 7.801], [7.241, 9.576, 0.346], [9.352, 1.564, 10.186], [5.903, 4.046, 4.679], [9.562, 0.33, 3.83], [5.104, 7.426, 7.819], [7.678, 0.446, 0.335], [3.99, 5.428, 0.513], [0.814, 9.119, 2.108], [6.473, 3.625, 8.309], [5.721, 4.045, 1.9], [9.351, 10.488, 10.797], [6.88, 10.34, 7.449], [4.903, 6.569, 2.605], [11.438, 4.618, 9.355], [10.577, 7.457, 5.524], [4.378, 6.419, 5.54], [11.106, 0.583, 8.575], [9.27, 9.187, 3.785], [4.329, 9.289, 3.242], [0.49, 8.383, 11.248], [6.799, 2.453, 10.571], [2.802, 0.964, 11.036]], "P": [[1.402, 8.808, 0.732], [8.338, 10.629, 0.356], [5.689, 9.609, 11.285]], "Si": [[5.13, 7.649, 6.272], [2.81, 2.198, 9.981], [10.079, 8.943, 5.167], [10.601, 1.383, 4.49], [7.038, 0.378, 7.344], [5.333, 5.52, 1.468], [7.661, 6.205, 11.049], [1.254, 0.315, 8.297], [11.431, 6.817, 6.811], [9.972, 1.426, 7.59], [7.046, 4.857, 5.327], [5.872, 2.454, 9.222], [10.383, 4.538, 8.148], [7.62, 9.007, 6.909], [9.052, 3.772, 3.558], [8.146, 1.866, 11.199], [8.703, 10.643, 3.312], [2.93, 6.423, 11.384], [6.112, 0.338, 4.467], [9.573, 4.126, 0.765], [1.755, 11.301, 10.984], [0.687, 4.441, 10.743], [3.906, 9.876, 4.636]]}}, "run_times": ["melt and quench on the learned potential PET-MAD-S 1.6 (with VASP's single points, to correct its pressure), 6 runs (96 to 104 atoms): 3,617 to 6,922 s each on 4 vCPUs (AMD EPYC, Intel Xeon).", "r²SCAN+rVV10 relaxation in VASP, 6 runs (96 to 104 atoms): 229 to 660 s each on 16 vCPUs (AMD EPYC, Intel Xeon).", "r²SCAN response to a field in VASP, 4 runs (96 to 104 atoms): 761 to 1,685 s each on 16 vCPUs (AMD EPYC, Intel Xeon).", "r²SCAN response to a field in VASP (again, by damped steps, as the Born charges had missed their sum rule), 3 runs (96 to 104 atoms): 2,138 to 2,896 s each on 16 vCPUs (AMD EPYC).", "r²SCAN+rVV10 force constants in VASP, 4 runs (96 to 104 atoms): 626 to 1,031 s each on 16 vCPUs (AMD EPYC).", "r²SCAN+rVV10 elastic constants in VASP, 6 runs (96 to 104 atoms): 769 to 1,516 s each on 16 vCPUs (AMD EPYC, Intel Xeon).", "HSE06 levels in VASP, 4 runs (96 to 104 atoms): 146 to 167 s each on 16 vCPUs (AMD EPYC).", "r²SCAN optical spectrum in VASP, 4 runs (96 to 104 atoms): 563 to 751 s each on 16 vCPUs (AMD EPYC)."]}